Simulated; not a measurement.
{"formula": "CeNiSnH", "space_group": "Pnma", "property": "optical response and colour of a metal", "method": {"name": "r²SCAN", "program": "dft", "known_error": "In our tests on 21 metals, its reflectance near 633 nm missed the measured one by 4 percentage points in the median, but by 19 to 28 in copper, TiN and AuAl₂, and in an earlier test by 38 in VN."}, "notes": ["The spectrum is that of independent particles, without local fields or spin–orbit coupling. The free electrons' damping isn't calculated, but taken as 0.1 eV. The transitions between bands are smeared by 0.1 eV, and their lifetimes, which would smooth peaks and dips, are left out.", "A reflectance is a flat surface's at normal incidence, and the colour is that of its mirror reflection in daylight. They and ε are means over polarisations. The film is free-standing and has that mean ε, and the sunlight is AM1.5G. The sphere is far smaller than the wavelength, and a value for a range is a mean over photon energy. The dip is the lowest clear local minimum from 390 to 750 nm, and its place is only rough.", "These are the figures of the magnetic order that is given, and can change much with that order. The plasma energy and colour can be far off if the moments are false. Correlation, which makes the electrons of a narrow f band heavier, is left out, so the real plasma energies are probably lower. r²SCAN misplaces the f levels of Ce, so the transitions from or to them are unreliable.", "The lowest plasmon is taken as the first energy at which ε₁ rises through zero with an ε₂ under 2, or under 5 if that zero is sharp. The strongest peak of energy loss can lie far higher. Over 8 eV ε₁ often grazes zero, so the plasmon can be many eV wide, and another zero could have counted. Its energy hasn't been tested against measurement.", "The remaining notes are on the crystal's structure and ground state.", "A measured crystal that otherwise matches it is reported with a distortion to a lower symmetry, which the calculated one lacks.", "r²SCAN leaves the 4f electron of trivalent Ce at the Fermi level, which can make an insulator a metal. A partly filled 4f shell has several states in r²SCAN, and a calculation can end in one that is up to 0.1 eV per atom above the lowest.", "r²SCAN can give a metal moments that are too large, or that the real one lacks, and can choose the wrong order."], "values": {"unscreened_plasma_energy_of_free_electrons_eV": 1.79, "least_unscreened_plasma_energy_over_polarisations_eV": 1.54, "polarisation_of_plasmon_and_onset": "along b", "lowest_plasmon_eV": 13.86, "interband_onset_eV": null, "reflectance_percent": {"450 nm": 42, "550 nm": 46, "633 nm": 48, "650 nm": 49}, "permittivity_at_633_nm": {"ε1": 3.1, "ε2": 17}, "dip_in_reflectance": {"wavelength_nm": 420, "reflectance_percent": 41}, "interband_ε2": {"0.5 eV": 31, "0.75 eV": 24, "1 eV": 26, "1.25 eV": 27, "1.5 eV": 25, "2 eV": 16, "3 eV": 12, "5 eV": 8.5}, "colour_CIELAB": {"L*": 74, "a*": 0, "b*": 5, "C*": 5}, "sunlight_absorbed_by_an_opaque_piece_percent": 50, "daylight_through_a_10_nm_film_percent": 29, "width_of_hyperbolic_range_eV": 0.0, "absorption_of_a_small_sphere_in_water_um2_per_um3": {"400 to 700 nm": 15, "700 to 1350 nm": 4.8}, "mean_interband_ε2_from_800_to_2500_nm": 26}, "structure": {"cell": {"a": 7.226, "b": 4.414, "c": 8.444}, "sites": [["Ce", "4c", 0.0111, 0.25, 0.192], ["Ni", "4c", 0.281, 0.25, 0.9013], ["Sn", "4c", 0.16, 0.25, 0.5687], ["H", "4c", 0.0639, 0.25, 0.9207]], "relaxed_in": "r²SCAN", "starting_structure": "a measured one, of the deuterated compound, from the Crystallography Open Database"}, "ground_state": {"method": "r²SCAN", "program": "dft", "energy_above_hull_meV_per_atom": 2, "magnetic_order": "antiferromagnetic"}, "notes_on_the_results": {"notes": ["The free electrons' plasma energy is 1.79 eV (1.7 along a, 2.1 along b and 1.5 along c). The plasmon is given for light polarised along b, where the crystal conducts best. That polarisation's ε₁ first rises through zero at 0.56 eV, but with an ε₂ of 28 that is too damped to count as a plasmon. The lowest zero that is sharp, or has little loss, is the plasmon at 13.86 eV.", "For light polarised along b, the ε₂ of the transitions between bands is already over 1 at 0.3 eV, the lowest energy that is looked at, so no onset is given. A clear window, in which it stays under 1 just above the plasmon, is looked for only where the plasmon lies under 5 eV.", "At 633 nm, depending on the polarisation, it reflects 52% along a, 45% along b and 47% along c, a contrast of 7 points.", "The absorption of a small sphere of it in water has no strong, clear peak between 0.5 and 5 eV, but rises to 56 μm² per μm³ by 5 eV. The sphere's plasmon needs ε₁ near −3.5 and a small ε₂.", "From 3.77 eV to 4.44 eV, ε₁ is negative for one polarisation and positive for another, and that is the widest of several such stretches. But to count as hyperbolic it has to be larger in size than ε₂ in both, and no such range is 0.05 eV wide. Within that stretch it comes nearest at 3.91 eV, where ε is −1.7 + 13i along a, 1.5 + 11i along b and 0.72 + 11i along c.", "The remaining notes are on the crystal's structure and ground state.", "The crystal's relaxation began in space group Pna2_1 with 16 atoms in the primitive cell, and ended within 0.03 Å of the higher symmetry of space group Pnma."]}, "run_times": {"this_property": ["r²SCAN single point with independent-particle optics (16 atoms, 320 k-points, 148 empty bands, spin-polarised): 3.5 h on 16 vCPUs (AMD EPYC)."]}}